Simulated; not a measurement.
{"formula": "InZr4N3", "space_group": "P6_3/mmc", "property": "surface energy and work function", "of": {"face": "(1 0 -1 0)", "termination": "In (out of InZr2N2), with 2 Zr (out of Zr4N2) at 0.94 Å, 2 N (out of InZr2N2) at 1.88 Å, InZr2 (out of InZr2N2) at 2.82 Å, Zr2N2 (out of Zr4N2) at 3.76 Å, Zr2N2 (out of InZr2N2) at 4.70 Å and InZr2N2 at 5.64 Å beneath it as cut"}, "method": {"name": "r²SCAN on a slab", "program": "dft", "known_error": "In our r²SCAN tests, work functions were 0.2 eV too low on average and up to 0.7 (37 faces of 16 crystals), and five elements' mean surface energies within 21% of measurement; compounds' are untested."}, "notes": ["The surface stress is rough: in our test on one face of a metal, it went from 0.8 to 1.9 N/m with the mesh and the thickness.", "The cut isn't flat, but goes round some atoms.", "The cut breaks 33.6 Zr–Zr (3.16 to 3.31 Å), 14.4 Zr–N (2.27 to 2.32 Å), 4.8 In–In (3.26 Å) and 4.8 In–Zr (3.12 Å) bonds per nm², for the two new faces together.", "The slab is bare and stoichiometric. A learned potential (PET-OMat) chose its cut and starting positions, from which r²SCAN relaxed it, with its middle held. A reconstruction may have been missed, and no other thickness was tried."], "values": {"surface_energy_J_per_m2": 1.81, "work_function_eV": 3.11, "tensile_surface_stress_averaged_over_directions_N_per_m": 3.5, "outer_atoms_move_out_from_slab_middle_A": {"In": -0.1}}, "structure": {"cell": {"a": 3.259, "c": 25.593}, "sites": [["In", "2c", "1/3", "2/3", 0.25], ["Zr", "4e", 0, 0, 0.1527], ["Zr", "4f", "1/3", "2/3", 0.0533], ["N", "2a", 0, 0, 0], ["N", "4f", "1/3", "2/3", 0.6028]], "relaxed_in": "r²SCAN", "starting_structure": "a calculated one from the Open Quantum Materials Database", "slab": {"atoms": 64, "thickness_A": 11.3, "surface_cell": {"a": 3.26, "b": 25.59, "gamma": 90.0}}}, "ground_state": {"method": "r²SCAN", "program": "dft", "energy_above_hull_meV_per_atom": 0, "magnetic_order": "none"}, "run_times": {"this_property": ["The learned potential PET-OMat, first guess at the structure, which DFT may not use (16 atoms): 7 s on 4 vCPUs (AMD EPYC).", "The learned potential PET-OMat, screening and relaxations of candidate slabs, 4 runs: from 37 s (at most 112 atoms, 1 face) to 2.6 min (at most 112 atoms, 11 faces) on 16 vCPUs, summing to 6.4 min.", "r²SCAN relaxation in a fixed cell, 3 runs (cell with vacuum): from 18 s (16 atoms, 144 k-points, 5 steps) to 3.2 min (64 atoms, 24 k-points, 6 steps) on 16 vCPUs, summing to 5.4 min.", "r²SCAN single point (64 atoms, 51 k-points, cell with vacuum): 5 s on one H100 GPU.", "r²SCAN single point, 4 runs: from 5 s (16 atoms, 867 k-points) to 2.8 min (64 atoms, 51 k-points, cell with vacuum) on 16 vCPUs, summing to 3.6 min.", "r²SCAN single point (16 atoms, 1,224 k-points): 3.7 min on 4 vCPUs (Intel Xeon 6975P-C).", "Together these used 4.4 vCPU-hours and 5 s of an H100.", "These runs were for 3 cuts of its faces together."]}}